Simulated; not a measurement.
{"formula": "MnScSe3", "space_group": "R-3", "property": "plasma frequency and Fermi velocity", "method": {"name": "r²SCAN", "program": "The DFT code and BoltzTraP2 26.3.1", "known_error": "In our tests on 28 metals, its plasma frequencies missed the measured ones by 13% in the median and were mostly too high, most of all in the magnets Fe and FeSn, at 1.7 and 2.6 times the measured."}, "notes": ["BoltzTraP2 interpolated the bands from 464 irreducible k-points. The sums over the Fermi surface are at 300 K, without spin–orbit coupling. The plasma frequency is Drude's, unscreened. All electrons are taken to have one mean free path λ, which isn't calculated. Correlations that make electrons heavier are left out.", "These are the figures of the magnetic order that is given, and can change much with that order.", "The remaining notes are on the crystal's structure and ground state.", "Without a U, r²SCAN can turn an insulating sulfide or selenide with moments into a metal, as r²SCAN did GaV₄S₈ in our tests, though most such metals had no gap in HSE06 either.", "r²SCAN can give a metal moments that are too large, or that the real one lacks, and can choose the wrong order."], "caution": "The crystal's structure or ground state is in some doubt; see the notes after the results.", "values": {"plasma_frequency_eV": 1.73, "rms_fermi_velocity_1e5_m_per_s": 2.64, "resistivity_times_mean_free_path_1e-16_ohm_m2": 47.4, "lowest_plasma_frequency_eV": 1.59, "highest_plasma_frequency_eV": 1.97, "resistivity_times_mean_free_path_along_best_axis_1e-16_ohm_m2": 38.6, "resistivity_times_mean_free_path_along_worst_axis_1e-16_ohm_m2": 53.5, "spin_polarisation_of_current_percent": 100}, "structure": {"cell": {"a": 6.615, "c": 17.918}, "sites": [["Mn", "6c", 0, 0, 0.1579], ["Sc", "6c", 0, 0, 0.3442], ["Se", "18f", 0.0146, 0.3583, 0.419]], "relaxed_in": "r²SCAN", "starting_structure": "a calculated one from the Alexandria database"}, "ground_state": {"method": "r²SCAN", "program": "dft", "energy_above_hull_meV_per_atom": 96, "magnetic_order": "ferromagnetic"}, "notes_on_the_results": {"notes": ["The plasma frequency is 1.59 eV in the ab plane and 1.97 along c, with a root mean square of 1.73.", "The resistivity times λ is 53.5 × 10⁻¹⁶ Ω m² in the ab plane and 38.6 along c, with a harmonic mean of 47.4.", "The mean plasma frequency is 1.73 eV for the majority spin and 0.03 eV for the minority spin, which add in squares. In these sums the two spins have 0.37 and 0.00 states per eV and atom. With one relaxation time, the current's spin polarisation is 100%, in favour of the majority spin.", "The remaining notes are on the crystal's structure and ground state.", "The Mn ions lie on a symmetry axis and, by a rough count from the net moment, may have their d level partly filled, and no run started from a Jahn–Teller distortion that alternates from ion to ion. So r²SCAN could have missed a gap that needs such a distortion, or an order of the orbitals or charges."]}, "run_times": {"this_property": ["r²SCAN single point with band energies, 5 runs (10 atoms, 432 k-points, spin-polarised): from 19 s (bands at 60 k-points) to 49 s (bands at 320 k-points) on 16 vCPUs (AMD EPYC), summing to 2.8 min.", "BoltzTraP2, band interpolation and Boltzmann transport, 3 runs (10 atoms, 8 bands): from 4 s (60 irreducible k-points) to 4 s (464 irreducible k-points) on 4 vCPUs (AMD EPYC), summing to 12 s.", "Together these used 46 vCPU-minutes."]}}